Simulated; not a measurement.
{"formula": "KHC3O2", "space_group": "P2_1/c", "property": "infrared spectrum", "method": {"name": "r²SCAN, from the harmonic vibrations at Γ and the Born charges", "program": "dft", "known_error": "In our tests of r²SCAN on 200 measured infrared and Raman lines of 41 crystals, half of the frequencies were within 1.6% and nine in ten within 7%, soft ones worst, but no intensity was compared with a measurement."}, "notes": ["By symmetry, the optical modes are 21Ag + 21Bg, seen in Raman spectra alone; and 20Au + 19Bu, seen in infrared spectra alone.", "Only a few kinds of bond are examined in naming a mode's motion, so it may also stretch others.", "The lines are at their harmonic, transverse frequencies. Stability away from Γ wasn't calculated. Intensities are areas, averaged over directions and for a mole of the formula as it's written. A relative one has the largest as 100, and is null where symmetry forbids the line. Brackets give the direction of the field that is absorbed. Only the main shares of the kinetic energy are given.", "Harmonic stretches of bonds to H lie several per cent above the real ones.", "The remaining notes are on the crystal's structure and ground state.", "The gap in r²SCAN is typically 20 to 30% too narrow, by our tests."], "values": {"infrared_active_lines": 39, "strongest_line_cm-1": 1576, "its_intensity_km_per_mol": 1177, "total_intensity_km_per_mol": 2576, "highest_polar_longitudinal_frequency_cm-1": 3118, "lines": [{"frequency_cm-1": 55, "symmetry": "Ag", "relative_intensity": null, "raman_active": true, "kinetic_energy": "K 46%, O 43%"}, {"frequency_cm-1": 62, "symmetry": "Au (∥ b)", "relative_intensity": 0, "raman_active": false, "kinetic_energy": "K 39%, O 31%, C 29%", "motion": "shifts C₆H₂O₄ groups"}, {"frequency_cm-1": 67, "symmetry": "Bg", "relative_intensity": null, "raman_active": true, "kinetic_energy": "K 51%, O 31%, C 16%"}, {"frequency_cm-1": 88, "symmetry": "Au (∥ b)", "relative_intensity": 0, "raman_active": false, "kinetic_energy": "K 55%, O 31%"}, {"frequency_cm-1": 91, "symmetry": "Au (∥ b)", "relative_intensity": 0, "raman_active": false, "kinetic_energy": "C 53%, O 34%", "motion": "shifts C₆H₂O₄ groups"}, {"frequency_cm-1": 99, "symmetry": "Bg", "relative_intensity": null, "raman_active": true, "kinetic_energy": "O 60%, K 25%", "motion": "turns C₆H₂O₄ groups"}, {"frequency_cm-1": 101, "symmetry": "Ag", "relative_intensity": null, "raman_active": true, "kinetic_energy": "K 50%, O 33%"}, {"frequency_cm-1": 105, "symmetry": "Bu (⊥ b)", "relative_intensity": 0, "raman_active": false, "kinetic_energy": "K 65%, O 22%"}, {"frequency_cm-1": 111, "symmetry": "Bu (⊥ b)", "relative_intensity": 1, "raman_active": false, "kinetic_energy": "O 47%, C 35%, K 17%"}, {"frequency_cm-1": 115, "symmetry": "Bg", "relative_intensity": null, "raman_active": true, "kinetic_energy": "K 47%, O 39%"}, {"frequency_cm-1": 122, "symmetry": "Ag", "relative_intensity": null, "raman_active": true, "kinetic_energy": "K 59%, O 29%"}, {"frequency_cm-1": 127, "symmetry": "Ag", "relative_intensity": null, "raman_active": true, "kinetic_energy": "O 64%, C 26%", "motion": "turns C₆H₂O₄ groups"}, {"frequency_cm-1": 133, "symmetry": "Bu (⊥ b)", "relative_intensity": 2, "raman_active": false, "kinetic_energy": "K 43%, C 28%, O 28%"}, {"frequency_cm-1": 137, "symmetry": "Bg", "relative_intensity": null, "raman_active": true, "kinetic_energy": "K 55%, O 34%"}, {"frequency_cm-1": 142, "symmetry": "Ag", "relative_intensity": null, "raman_active": true, "kinetic_energy": "K 93%"}, {"frequency_cm-1": 144, "symmetry": "Au (∥ b)", "relative_intensity": 1, "raman_active": false, "kinetic_energy": "K 57%, O 25%, C 18%"}, {"frequency_cm-1": 150, "symmetry": "Au (∥ b)", "relative_intensity": 1, "raman_active": false, "kinetic_energy": "K 42%, O 37%, C 20%"}, {"frequency_cm-1": 153, "symmetry": "Bu (⊥ b)", "relative_intensity": 0, "raman_active": false, "kinetic_energy": "O 44%, C 29%, K 26%", "motion": "bends C₆H₂O₄ groups"}, {"frequency_cm-1": 155, "symmetry": "Ag", "relative_intensity": null, "raman_active": true, "kinetic_energy": "K 41%, O 34%, C 23%"}, {"frequency_cm-1": 157, "symmetry": "Bg", "relative_intensity": null, "raman_active": true, "kinetic_energy": "K 42%, C 32%, O 23%"}, {"frequency_cm-1": 158, "symmetry": "Bu (⊥ b)", "relative_intensity": 6, "raman_active": false, "kinetic_energy": "K 66%, O 17%, C 16%"}, {"frequency_cm-1": 171, "symmetry": "Au (∥ b)", "relative_intensity": 4, "raman_active": false, "kinetic_energy": "K 51%, O 28%, C 20%"}, {"frequency_cm-1": 175, "symmetry": "Bg", "relative_intensity": null, "raman_active": true, "kinetic_energy": "K 76%, O 19%"}, {"frequency_cm-1": 200, "symmetry": "Au (∥ b)", "relative_intensity": 0, "raman_active": false, "kinetic_energy": "O 57%, C 33%", "motion": "bends C₆H₂O₄ groups"}, {"frequency_cm-1": 203, "symmetry": "Bu (⊥ b)", "relative_intensity": 3, "raman_active": false, "kinetic_energy": "O 57%, C 32%", "motion": "bends C₆H₂O₄ groups"}, {"frequency_cm-1": 206, "symmetry": "Bg", "relative_intensity": null, "raman_active": true, "kinetic_energy": "O 46%, C 46%", "motion": "bends C₆H₂O₄ groups"}, {"frequency_cm-1": 208, "symmetry": "Ag", "relative_intensity": null, "raman_active": true, "kinetic_energy": "C 48%, O 43%", "motion": "bends C₆H₂O₄ groups"}, {"frequency_cm-1": 381, "symmetry": "Ag", "relative_intensity": null, "raman_active": true, "kinetic_energy": "O 87%", "motion": "bends C₆H₂O₄ groups"}, {"frequency_cm-1": 386, "symmetry": "Bg", "relative_intensity": null, "raman_active": true, "kinetic_energy": "O 90%", "motion": "bends C₆H₂O₄ groups"}, {"frequency_cm-1": 390, "symmetry": "Ag", "relative_intensity": null, "raman_active": true, "kinetic_energy": "O 58%, C 41%", "motion": "bends C₆H₂O₄ groups"}, {"frequency_cm-1": 396, "symmetry": "Bg", "relative_intensity": null, "raman_active": true, "kinetic_energy": "O 55%, C 44%", "motion": "bends C₆H₂O₄ groups"}, {"frequency_cm-1": 405, "symmetry": "Bu (⊥ b)", "relative_intensity": 0, "raman_active": false, "kinetic_energy": "O 94%", "motion": "bends C₆H₂O₄ groups"}, {"frequency_cm-1": 411, "symmetry": "Au (∥ b)", "relative_intensity": 0, "raman_active": false, "kinetic_energy": "O 94%", "motion": "bends C₆H₂O₄ groups"}, {"frequency_cm-1": 434, "symmetry": "Au (∥ b)", "relative_intensity": 2, "raman_active": false, "kinetic_energy": "O 73%, C 25%", "motion": "bends C₆H₂O₄ groups"}, {"frequency_cm-1": 440, "symmetry": "Bu (⊥ b)", "relative_intensity": 2, "raman_active": false, "kinetic_energy": "O 72%, C 26%", "motion": "bends C₆H₂O₄ groups"}, {"frequency_cm-1": 463, "symmetry": "Bu (⊥ b)", "relative_intensity": 1, "raman_active": false, "kinetic_energy": "C 67%, H 24%", "motion": "bends C₆H₂O₄ groups"}, {"frequency_cm-1": 463, "symmetry": "Au (∥ b)", "relative_intensity": 0, "raman_active": false, "kinetic_energy": "C 68%, H 23%", "motion": "bends C₆H₂O₄ groups"}, {"frequency_cm-1": 519, "symmetry": "Ag", "relative_intensity": null, "raman_active": true, "kinetic_energy": "C 51%, O 47%", "motion": "bends C₆H₂O₄ groups"}, {"frequency_cm-1": 522, "symmetry": "Bg", "relative_intensity": null, "raman_active": true, "kinetic_energy": "C 52%, O 46%", "motion": "bends C₆H₂O₄ groups"}, {"frequency_cm-1": 531, "symmetry": "Ag", "relative_intensity": null, "raman_active": true, "kinetic_energy": "C 81%, O 18%", "motion": "bends C₆H₂O₄ groups"}, {"frequency_cm-1": 531, "symmetry": "Bg", "relative_intensity": null, "raman_active": true, "kinetic_energy": "C 81%, O 19%", "motion": "bends C₆H₂O₄ groups"}, {"frequency_cm-1": 655, "symmetry": "Bg", "relative_intensity": null, "raman_active": true, "kinetic_energy": "C 69%, O 27%", "motion": "stretches C–C"}, {"frequency_cm-1": 657, "symmetry": "Ag", "relative_intensity": null, "raman_active": true, "kinetic_energy": "C 69%, O 27%", "motion": "stretches C–C"}, {"frequency_cm-1": 716, "symmetry": "Ag", "relative_intensity": null, "raman_active": true, "kinetic_energy": "C 60%, O 27%", "motion": "bends C₆H₂O₄ groups"}, {"frequency_cm-1": 717, "symmetry": "Bg", "relative_intensity": null, "raman_active": true, "kinetic_energy": "C 60%, O 27%", "motion": "bends C₆H₂O₄ groups"}, {"frequency_cm-1": 763, "symmetry": "Bu (⊥ b)", "relative_intensity": 1, "raman_active": false, "kinetic_energy": "O 49%, C 49%", "motion": "bends C₆H₂O₄ groups"}, {"frequency_cm-1": 763, "symmetry": "Au (∥ b)", "relative_intensity": 0, "raman_active": false, "kinetic_energy": "O 49%, C 48%", "motion": "bends C₆H₂O₄ groups"}, {"frequency_cm-1": 779, "symmetry": "Ag", "relative_intensity": null, "raman_active": true, "kinetic_energy": "H 57%, C 42%", "motion": "bends C₆H₂O₄ groups"}, {"frequency_cm-1": 781, "symmetry": "Bg", "relative_intensity": null, "raman_active": true, "kinetic_energy": "H 55%, C 44%", "motion": "bends C₆H₂O₄ groups"}, {"frequency_cm-1": 820, "symmetry": "Bu (⊥ b)", "relative_intensity": 0, "raman_active": false, "kinetic_energy": "C 91%", "motion": "bends C₆H₂O₄ groups"}, {"frequency_cm-1": 820, "symmetry": "Au (∥ b)", "relative_intensity": 0, "raman_active": false, "kinetic_energy": "C 90%", "motion": "bends C₆H₂O₄ groups"}, {"frequency_cm-1": 839, "symmetry": "Au (∥ b)", "relative_intensity": 2, "raman_active": false, "kinetic_energy": "H 50%, C 42%", "motion": "bends C₆H₂O₄ groups"}, {"frequency_cm-1": 840, "symmetry": "Bu (⊥ b)", "relative_intensity": 3, "raman_active": false, "kinetic_energy": "H 47%, C 44%", "motion": "bends C₆H₂O₄ groups"}, {"frequency_cm-1": 849, "symmetry": "Bu (⊥ b)", "relative_intensity": 6, "raman_active": false, "kinetic_energy": "H 51%, C 41%", "motion": "bends C₆H₂O₄ groups"}, {"frequency_cm-1": 849, "symmetry": "Au (∥ b)", "relative_intensity": 0, "raman_active": false, "kinetic_energy": "H 48%, C 43%", "motion": "bends C₆H₂O₄ groups"}, {"frequency_cm-1": 863, "symmetry": "Ag", "relative_intensity": null, "raman_active": true, "kinetic_energy": "C 65%, H 32%", "motion": "bends C₆H₂O₄ groups"}, {"frequency_cm-1": 864, "symmetry": "Bg", "relative_intensity": null, "raman_active": true, "kinetic_energy": "C 64%, H 33%", "motion": "bends C₆H₂O₄ groups"}, {"frequency_cm-1": 1229, "symmetry": "Bg", "relative_intensity": null, "raman_active": true, "kinetic_energy": "H 69%, C 30%", "motion": "bends C₆H₂O₄ groups"}, {"frequency_cm-1": 1231, "symmetry": "Ag", "relative_intensity": null, "raman_active": true, "kinetic_energy": "H 69%, C 30%", "motion": "bends C₆H₂O₄ groups"}, {"frequency_cm-1": 1286, "symmetry": "Au (∥ b)", "relative_intensity": 6, "raman_active": false, "kinetic_energy": "C 88%", "motion": "stretches C–C"}, {"frequency_cm-1": 1287, "symmetry": "Bu (⊥ b)", "relative_intensity": 5, "raman_active": false, "kinetic_energy": "C 88%", "motion": "stretches C–C"}, {"frequency_cm-1": 1313, "symmetry": "Au (∥ b)", "relative_intensity": 3, "raman_active": false, "kinetic_energy": "H 64%, C 30%", "motion": "bends C₆H₂O₄ groups"}, {"frequency_cm-1": 1315, "symmetry": "Bu (⊥ b)", "relative_intensity": 6, "raman_active": false, "kinetic_energy": "H 65%, C 29%", "motion": "bends C₆H₂O₄ groups"}, {"frequency_cm-1": 1377, "symmetry": "Ag", "relative_intensity": null, "raman_active": true, "kinetic_energy": "C 95%", "motion": "stretches C–C"}, {"frequency_cm-1": 1378, "symmetry": "Bg", "relative_intensity": null, "raman_active": true, "kinetic_energy": "C 96%", "motion": "stretches C–C"}, {"frequency_cm-1": 1390, "symmetry": "Ag", "relative_intensity": null, "raman_active": true, "kinetic_energy": "C 59%, O 34%"}, {"frequency_cm-1": 1393, "symmetry": "Bg", "relative_intensity": null, "raman_active": true, "kinetic_energy": "C 58%, O 34%"}, {"frequency_cm-1": 1400, "symmetry": "Au (∥ b)", "relative_intensity": 3, "raman_active": false, "kinetic_energy": "C 77%, O 23%", "motion": "stretches C–C antisymmetrically"}, {"frequency_cm-1": 1401, "symmetry": "Bu (⊥ b)", "relative_intensity": 7, "raman_active": false, "kinetic_energy": "C 77%, O 22%", "motion": "stretches C–C antisymmetrically"}, {"frequency_cm-1": 1559, "symmetry": "Au (∥ b)", "relative_intensity": 44, "raman_active": false, "kinetic_energy": "C 80%", "motion": "stretches C–O"}, {"frequency_cm-1": 1576, "symmetry": "Bu (⊥ b)", "relative_intensity": 100, "raman_active": false, "kinetic_energy": "C 79%", "motion": "stretches C–O"}, {"frequency_cm-1": 1579, "symmetry": "Ag", "relative_intensity": null, "raman_active": true, "kinetic_energy": "C 76%, O 19%", "motion": "stretches C–O"}, {"frequency_cm-1": 1598, "symmetry": "Bg", "relative_intensity": null, "raman_active": true, "kinetic_energy": "C 68%, O 31%", "motion": "stretches C–O"}, {"frequency_cm-1": 1606, "symmetry": "Ag", "relative_intensity": null, "raman_active": true, "kinetic_energy": "C 74%, O 21%", "motion": "stretches C–O"}, {"frequency_cm-1": 1612, "symmetry": "Bu (⊥ b)", "relative_intensity": 4, "raman_active": false, "kinetic_energy": "C 75%, O 24%", "motion": "stretches C–O"}, {"frequency_cm-1": 1620, "symmetry": "Au (∥ b)", "relative_intensity": 3, "raman_active": false, "kinetic_energy": "C 75%, O 24%", "motion": "stretches C–O"}, {"frequency_cm-1": 1633, "symmetry": "Bg", "relative_intensity": null, "raman_active": true, "kinetic_energy": "C 81%", "motion": "stretches C–O"}, {"frequency_cm-1": 3118, "symmetry": "Bu (⊥ b)", "relative_intensity": 0, "raman_active": false, "kinetic_energy": "H 92%", "motion": "stretches C–H"}, {"frequency_cm-1": 3118, "symmetry": "Au (∥ b)", "relative_intensity": 0, "raman_active": false, "kinetic_energy": "H 92%", "motion": "stretches C–H"}, {"frequency_cm-1": 3120, "symmetry": "Bg", "relative_intensity": null, "raman_active": true, "kinetic_energy": "H 92%", "motion": "stretches C–H"}, {"frequency_cm-1": 3120, "symmetry": "Ag", "relative_intensity": null, "raman_active": true, "kinetic_energy": "H 92%", "motion": "stretches C–H"}]}, "structure": {"cell": {"a": 3.93, "b": 11.183, "c": 8.36, "beta": 103.4}, "sites": [["K", "4e", 0.2435, 0.1642, 0.46], ["H", "4e", 0.3204, 0.6546, 0.6852], ["C", "4e", 0.3001, 0.6055, 0.4348], ["C", "4e", 0.4025, 0.5894, 0.6053], ["C", "4e", 0.4057, 0.5103, 0.3226], ["O", "4e", 0.1316, 0.6951, 0.367], ["O", "4e", 0.3172, 0.5278, 0.17]], "relaxed_in": "r²SCAN", "starting_structure": "a measured one from the Crystallography Open Database"}, "ground_state": {"method": "r²SCAN", "program": "dft", "energy_above_hull_meV_per_atom": 223, "magnetic_order": "none"}, "notes_on_the_results": {"notes": ["The Born charges, as means over directions and each element's atoms, are 1.28 for K, 0.09 for H, 0.47 for C and −1.39 for O. A line's dipole needn't follow from the mean Born charges, since their principal values run from −1.73 to 2.63 for C and from −2.66 to −0.75 for O."]}, "run_times": {"this_property": ["r²SCAN DFPT Γ-point phonons, permittivity and Born charges with their ground state (28 atoms, 48 k-points, further k-points of its own for the field's response): 71 s on 16 vCPUs (AMD EPYC)."]}}